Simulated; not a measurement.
{"formula": "Sr2GaBiSb", "space_group": "Pmmn", "property": "orbital make-up of the electronic states", "method": {"name": "r²SCAN+rVV10, with Löwdin's projections of the states", "program": "our DFT code", "known_error": "In our tests on 61 crystals, our DFT code and VASP agreed within 0.05 eV on a centre and 1 point on a share nine times in ten, but another choice of orbitals often changes a share by 10 to 60% of itself, and typically moves a centre by 0.1 eV, or by 0.3 for an early metal's d and 0.7 for a metal's p."}, "notes": ["Our DFT code projects the states on free atoms' orbitals, made orthogonal by Löwdin's method, and our own script averages over energy, so counts and shares are approximate.", "A shell's centre is the mean energy of the middle 80% of its filled states, over all its element's atoms, and its marks are the means around their 10% and 90% points. Its count includes its share of the bonds, so a formally empty shell has one too.", "Energies are from the Fermi level, and states are counted down to −17 eV. A shell may have gaps between its marks, so its centre is a mean and needn't be a level. Weight in a distant band can pull a mark far out, and the centre too.", "Densities of states are of both spins, and are converged to about 5%, except beside narrow peaks and in dips. Those at the Fermi level are averaged over about 0.1 eV, so beside a steep edge they take in its tail.", "The rest of the states lies in shells that aren't named, such as most elements' outer s, or in no orbital, as between the atoms. Most metals' empty p shells aren't projected on, so their neighbours' counts and shares take in part of that weight.", "The empty d shell of Sr is projected on for the shares, and not for the counts.", "The d shell of Sr is wide enough to take in part of the neighbours' states, so its weight at the Fermi level can be too high.", "These states are calculated without spin–orbit coupling, which would split Bi 6p and Sb 5p."], "structure": {"origin_choice": 2, "cell": {"a": 4.988, "b": 8.501, "c": 7.897}, "sites": [["Sr", "4e", 0.25, 0.5068, 0.2302], ["Ga", "2a", 0.25, 0.25, 0.5702], ["Bi", "2b", 0.25, 0.75, 0.5893], ["Sb", "2a", 0.25, 0.25, 0.9036]], "relaxed_in": "r²SCAN+rVV10", "starting_structure": "a calculated one from the Alexandria database"}, "values": {"filled_shells": {"Ga 4s": {"electrons_per_atom": 1.4, "centre_eV": -6.57, "lower_mark_eV": -10.6, "upper_mark_eV": -2.5}, "Ga 4p": {"electrons_per_atom": 2.2, "centre_eV": null, "lower_mark_eV": null, "upper_mark_eV": -0.6}, "Bi 6s": {"electrons_per_atom": 1.7, "centre_eV": -11.03, "lower_mark_eV": -11.6, "upper_mark_eV": -6.3}, "Bi 6p": {"electrons_per_atom": 4.0, "centre_eV": -2.4, "lower_mark_eV": -5.2, "upper_mark_eV": -1.1}, "Sb 5s": {"electrons_per_atom": 1.7, "centre_eV": -9.31, "lower_mark_eV": -9.7, "upper_mark_eV": -6.0}, "Sb 5p": {"electrons_per_atom": 4.5, "centre_eV": -2.22, "lower_mark_eV": -4.1, "upper_mark_eV": -1.3}}, "states_at_the_fermi_level_per_eV_per_atom": 0.35, "mean_states_per_eV_per_atom_in_ranges_from_the_fermi_level": {"−1.5 to 0 eV": 0.34, "−0.3 to 0 eV": 0.29, "0 to 0.3 eV": 0.38, "0 to 1.5 eV": 0.41}, "shares_at_the_fermi_level_percent": {"Ga 4p": 38, "Sr 4d": 33, "Bi 6p": 11, "Sb 5p": 6, "Ga 4s": 4, "Bi 6s": 2, "the rest": 5}, "states_at_the_fermi_level_per_eV_per_atom_of_its_element": {"Sr 4d": 0.28, "Ga 4s": 0.077, "Ga 4p": 0.67, "Bi 6s": 0.027, "Bi 6p": 0.2, "Sb 5s": 0.003, "Sb 5p": 0.11}}, "ground_state": {"method": "r²SCAN+rVV10", "program": "our DFT code", "energy_above_hull_meV_per_atom": 79, "magnetic_order": "none"}, "notes_on_the_results": {"notes": ["Part of Ga 4p lies far down, among the s bands, which pull its lower mark down to −10.3 eV, and can pull its centre too, which comes out at −3.48 eV, so neither is given as a value.", "Within 1.5 eV of the Fermi level the density of states, per eV and atom and averaged over about 0.1 eV, is highest (0.91) at −1.45 eV. Within 1.5 eV of the Fermi level it is lowest (0.12) at −0.45 eV.", "The remaining notes are on the crystal's structure and ground state.", "The crystal's relaxation began in space group P2_1/m with 10 atoms in the primitive cell, and ended within 0.03 Å of the higher symmetry of space group Pmmn."]}, "run_times": {"this_property": ["Our DFT code, r²SCAN+rVV10 single point with density of states, 2 runs (10 atoms, 140 k-points, 936-point k-mesh for the density of states): 47 to 49 s each on 16 vCPUs (AMD EPYC).", "Of these, the runs added for the analysis of the shells (methods run: r²SCAN+rVV10) used 13 vCPU-minutes.", "Of these, the runs added for the analysis of the Fermi level (methods run: r²SCAN+rVV10) used 13 vCPU-minutes.", "A calculation may also rest on runs that weren't added for it."]}}